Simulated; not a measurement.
{"property": "binding energies and charge levels of a defect pair", "host": "zinc-blende CdTe", "formula": "CdTe", "space_group": "F-43m", "defect": "P on a site of Te next to a vacancy of Te", "symbol": "P_Te–v_Te", "method": "The defects' values and the gaps are calculated by DFT, and not measured. The main ones are the hybrid HSE06's, with r²SCAN's beside them where those were obtained. The program is the DFT code (and for some runs version 0.2.0), a plane-wave PAW code, at 420 eV, with one mean-value k-point in each supercell. In every functional the cell is held at r²SCAN's lattice, and the host's sites and the distances between them are r²SCAN's. At each charge r²SCAN relaxed many starts in the small cell (sites, bonds made or broken, spins and random moves), and the best of those in the main cell. HSE06 then relaxed the best few at the charges that might be stable, with further starts where a carrier might settle on one atom. Charged cells have Kumagai and Oba's correction (Phys. Rev. B 89, 195205), by our own code, with the static permittivity. Band edges are the perfect crystal's in the same functional, a hybrid's from a coarse mesh plus r²SCAN's change to a fine one, and they aren't shifted to the measured gap. As a check of the size, r²SCAN's lowest structures were relaxed again in the large cell. There is no spin–orbit coupling, dispersion term or vibrational energy. Each run's spin is collinear and fixed. Open shells with no net spin were tried only on dangling bonds in a covalent crystal, or where some moments had turned over by themselves. Holes on separate anions were mostly tried only with parallel spins, so their net spin is undecided.", "known_error": "Against 60 measured levels of pairs, most of them in Si and none a deep one in an oxide, this method's HSE06 missed by 0.09 eV on average and by at most 0.42, so close levels or spins may be in the wrong order, and 14 of the 60 came out metastable or at or beyond a band's edge. Against 18 measured binding energies HSE06 missed by 0.21 eV on average and by at most 0.74, nearly always binding too strongly. Other functionals' values weren't checked against measurements. Levels in wide-gap oxides and nitrides are probably less sure, since they move with the share of exact exchange. The large cell moved about 95% of r²SCAN's levels and bindings by 0.09 eV or less, though it tends to move a layered host's further. Searching 61 defects again, with three times the random moves, found a lower state in HSE06 for 5 of them, by 0.2 to 0.5 eV, and at 7 of 183 stable charges.", "definitions": "The two parts are nearest neighbours of their kinds of site, and an interstitial lies beside its partner or on an atom beside it. A binding energy is the separate parts' energy less the pair's, so it's positive where they attract. At a fixed charge the parts share it in the cheapest way that their counted states allow, which may leave a hole (h⁺) or an electron (e⁻) to the crystal. At a given Fermi level each has its own stable charge, and electrons come and go at that level. A neutral defect is the lowest of its neutral state and its charged ones with their carriers given to the crystal, at the band's edge or self-trapped. Each charge has the lowest sites, shape and spin that were found for it, so a level may join states on unlike sites. Levels are thermodynamic. Stable charges, structures and unlabelled values are HSE06's. A level at or just beyond an edge is of a localised state, and may lie inside the real gap, above all where HSE06's is too narrow. Another functional's values are for the same charges, from its own valence band, and may lie outside its own gap. They're left out where no such state was obtained in it, or its lowest isn't counted. A state isn't counted if a carrier has over 30% of its weight spread on the far half of the atoms, so shallow, hydrogen-like levels are missing, and such a donor or acceptor shows as charged across the gap. Nor is one in which the host breaks down at an extreme charge, by joining its anions with more holes than the parts bring or by further atoms leaving their sites, though most that have a milder charge's shape do count, as do most pairs with v_O at +2. Such states weren't searched in full. A state's energy is its cell's less the perfect cell's, with its electrons exchanged at the valence band's top and no reservoir for its atoms. Its nearest atoms are in Å from its middle. An atom's moment is the spin in its share of the cell, which can be a neighbour's dangling bond's. A small v is a vacancy.", "notes_with_values_in_HSE06_unless_they_name_another_method": ["Some of these results are doubtful; see the notes after them."], "band_gap_eV": {"HSE06": 1.51, "r2SCAN": 1.17}, "binding_energies": {"at_fixed_charge": [{"reaction": "P_Te(-1) + v_Te(+2) → P_Te–v_Te(+1)", "binding_eV": {"HSE06": 0.63, "r2SCAN": 0.61, "r2SCAN_in_the_large_cell": 0.6}}, {"reaction": "P_Te(-1) + v_Te(0) → P_Te–v_Te(-1)", "binding_eV": {"HSE06": 0.19, "r2SCAN": 0.17, "r2SCAN_in_the_large_cell": 0.18}}], "by_fermi_level_in_HSE06": [{"fermi_level": "the valence band's top", "reaction": "P_Te(+1) + v_Te(+2) + 2 e⁻ → P_Te–v_Te(+1)", "binding_eV": {"HSE06": 0.36}}, {"fermi_level": "mid-gap", "reaction": "P_Te(-1) + v_Te(+2) → P_Te–v_Te(+1)", "binding_eV": {"HSE06": 0.63}}, {"fermi_level": "the conduction band's bottom", "reaction": "P_Te(-1) + v_Te(0) → P_Te–v_Te(-1)", "binding_eV": {"HSE06": 0.19}}], "between_neutral_defects_in_HSE06": {"binding_eV": {"HSE06": 1.38}, "with_their_carriers_in_the_crystal": ["P_Te–v_Te(+1)", "P_Te(-1)"]}}, "stable_charges_in_HSE06": [1, -1], "charge_transition_levels": [{"transition": "(+1/-1)", "above_valence_band_eV": {"HSE06": 1.35, "r2SCAN": 1.0, "r2SCAN_in_the_large_cell": 0.99}, "below_conduction_band_in_HSE06_eV": 0.16}], "levels_of_metastable_charges_between": [{"transition": "(0/-1)", "above_valence_band_eV": {"HSE06": 0.85, "r2SCAN": 0.5}, "below_conduction_band_in_HSE06_eV": 0.66}], "parts_alone": {"P_Te": {"stable_charges_in_HSE06": [1, -1], "charge_transition_levels": [{"transition": "(+1/-1)", "above_valence_band_eV": {"HSE06": 0.13}, "below_conduction_band_in_HSE06_eV": 1.38}]}, "v_Te": {"stable_charges_in_HSE06": [2, 0], "charge_transition_levels": [{"transition": "(+2/0)", "above_valence_band_eV": {"HSE06": 1.13, "r2SCAN": 0.78, "r2SCAN_in_the_large_cell": 0.78}, "below_conduction_band_in_HSE06_eV": 0.38}], "levels_of_metastable_charges_between": [{"transition": "(+1/0)", "above_valence_band_eV": {"HSE06": 0.62, "r2SCAN": 0.27, "r2SCAN_in_the_large_cell": 0.27}, "below_conduction_band_in_HSE06_eV": 0.89}]}}, "states": [{"method": "HSE06", "charge": 1, "stable_for_fermi_levels_eV": [0.0, 1.35], "net_spin_μB": 0, "structure": "One P lies on a 4-fold site of Te, with 4 Cd at 2.46 to 2.54 Å. A 4-fold site of Te is empty, 4.71 Å from the P.", "energy_eV": {"HSE06": 13214.806}, "of_which_Kumagai_Oba_correction_eV": 0.005, "nearest_atoms": ["P 1.67 -0.01 -1.67", "Cd 0.51 1.82 -0.51", "Cd 0.17 -1.39 -3.15", "Cd 3.15 -1.39 -0.17", "Cd 3.13 1.44 -3.13", "Cd -3.69 -2.04 -0.40", "Cd 0.40 -2.05 3.69", "Cd -3.72 2.07 3.72"]}, {"method": "HSE06", "charge": 0, "stable_for_fermi_levels_eV": null, "net_spin_μB": 1, "structure": "One P lies on a 4-fold site of Te, with 4 Cd at 2.47 to 2.53 Å. A 4-fold site of Te is empty, 4.69 Å from the P. Its largest moments, in μB, are 0.54 on Cd.", "energy_eV": {"HSE06": 13216.654}, "of_which_Kumagai_Oba_correction_eV": 0}, {"method": "HSE06", "charge": -1, "stable_for_fermi_levels_eV": [1.35, 1.51], "net_spin_μB": 0, "structure": "One Cd lies between the sites, with 1 Cd at 2.84 Å and 3 Te at 3.00 to 3.21 Å. One P lies on a 4-fold site of Te, with 4 Cd at 2.47 to 2.53 Å. A 4-fold site of Cd is empty, 1.00 Å from the Cd. A 4-fold site of Te is empty, 1.96 Å from the Cd and 4.69 Å from the P. The two empty sites are 2.84 Å apart. Those two atoms are 6.46 Å apart.", "energy_eV": {"HSE06": 13217.509}, "of_which_Kumagai_Oba_correction_eV": 0.168, "nearest_atoms": ["Cd -1.50 0.30 1.13", "P 3.26 -0.66 -3.14", "Cd -1.47 -1.70 -0.88", "Te -0.19 2.38 3.20", "Cd 2.05 1.13 -1.95", "Cd 4.73 -2.04 -1.63", "Cd 1.69 -2.11 -4.50", "Cd 4.71 0.79 -4.60", "Te -3.27 2.54 0.21", "Te -3.28 -0.61 3.37", "Cd 1.91 -2.63 2.15"], "next_state_found": {"method": "HSE06", "higher_by_eV": {"HSE06": 0.07}, "net_spin_μB": 0, "structure": "One P lies on a 4-fold site of Te, with 4 Cd at 2.46 to 2.53 Å. A 4-fold site of Te is empty, 4.71 Å from the P. Of the host's other atoms, these have drawn together: Cd–Cd from 4.64 to 2.83 Å."}}], "search": {"charges_tried": [-3, -2, -1, 0, 1, 2, 3], "r2SCAN_relaxations_in_the_small_cell": 294, "r2SCAN_relaxations_in_the_main_cell": 28, "HSE06_relaxations": 9}, "host_crystal": {"lattice": "relaxed in r²SCAN", "primitive_cell_Å": ["3.2787 -3.2787 0.0000", "-3.2787 0.0000 -3.2787", "3.2787 3.2787 0.0000"], "atoms_Å": ["Cd 0.0000 0.0000 0.0000", "Te 1.6394 -1.6394 -1.6393"], "static_permittivity_in_r2SCAN_xx_yy_zz": [10.7, 10.7, 10.7], "supercells": {"small": {"atoms": 64, "nearest_image_Å": 13.1}, "main": {"atoms": 216, "nearest_image_Å": 19.7, "matrix": [[-3, -6, -3], [-3, 0, 3], [-3, 0, -3]], "k_point": [0.23, -0.23, -0.25]}, "large": {"atoms": 304, "nearest_image_Å": 24.1}}}, "notes_on_the_results": {"notes_with_values_in_HSE06_unless_they_name_another_method": ["P_Te–v_Te(-1) has more of the host's atoms off their sites than at +1, so its further carriers may be held by the rearranged host as much as by the defect.", "P_Te(+1) has more of the host's atoms off their sites than at -1, so its further carriers may be held by the rearranged host as much as by the defect.", "For P_Te(0), 4 of 4 relaxations in HSE06 gave no result, so a lower state may be missing."]}, "run_times": ["search of many r²SCAN relaxations, four at a time, in the small cell, 12 runs (63 to 64 atoms): 1,681 to 7,226 s each on 16 vCPUs (AMD EPYC, Intel Xeon).", "r²SCAN relaxation, in the main cell, 29 runs: 7 to 37 s each on one H100.", "HSE06 band edges, in the primitive cell (2 atoms): 16 s on 32 vCPUs (AMD EPYC).", "r²SCAN band edges, in the primitive cell, 2 runs (2 atoms): 8 to 29 s each on 32 vCPUs (AMD EPYC).", "HSE06 relaxation, in the main cell, 10 runs: 29 to 119 s each on one H100.", "r²SCAN relaxation, in the large cell, 3 runs: 12 to 18 s each on one H100."]}